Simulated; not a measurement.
{"material": "amorphous In₇₉W₁₃Si₈ oxide", "nominal_atomic_percent": {"In": 28.88, "O": 63.44, "Si": 2.93, "W": 4.75}, "how_its_cells_were_made": "The learned potential PET-MAD-S 1.6 cooled 6 melts of about 104 atoms (starting temperature 3000 to 3600 K) at 67 to 80 K/ps, with its pressure corrected to DFT's, to 45% of their starting temperature, and then to 300 K in a few ps. VASP, in r²SCAN+rVV10 without spin, then relaxed each glass's atoms and volume at 0 K. Springs kept the hot anions from pairing. So fast a quench leaves more disorder than a real glass has, and the composition may really crystallise or unmix.", "cell": "Number 4 of 6. One cell's values scatter about the glass's.", "atoms_in_the_cell": {"In": 30, "O": 66, "Si": 3, "W": 5}, "structure": {"method": "A learned potential's quench, last relaxed in r²SCAN+rVV10 by our DFT code.", "cubic_cell_side_angstrom": 11.072, "positions_angstrom": {"In": [[5.55, 4.41, 7.18], [0.88, 9.82, 3.65], [7.74, 9.6, 8.09], [3.52, 6.65, 3.27], [3.95, 2.87, 10.17], [8.76, 4.03, 2.09], [1.25, 4.92, 0.66], [9.26, 0.83, 2.85], [5.42, 1.13, 7.47], [10.78, 0.8, 6.48], [0.59, 3.19, 3.64], [2.67, 6.08, 8.87], [7.95, 6.3, 7.93], [2.48, 8.31, 6.25], [2.07, 8.21, 0.67], [2.22, 3.29, 7.06], [10.36, 9.89, 0.64], [10.43, 8.17, 6.06], [5.5, 7.91, 6.11], [0.04, 6.7, 3.13], [4.75, 9.57, 3.34], [3.01, 0.53, 5.27], [10.76, 7.61, 9.27], [7.84, 2.45, 4.96], [2.43, 0.82, 1.61], [4.74, 8.82, 9.11], [7.1, 6.2, 3.98], [5.86, 1.76, 1.89], [10.45, 4.06, 8.55], [8.32, 6.55, 0.2]], "O": [[2.22, 2.52, 4.75], [0.44, 11.03, 8.29], [3.86, 4.17, 5.87], [5.36, 9.95, 10.72], [9.61, 8.05, 10.97], [0.28, 8.54, 2.02], [9.47, 5.85, 9.39], [1.25, 2.59, 1.55], [3.06, 4.36, 3.05], [3.79, 7.51, 7.75], [1.23, 6.61, 10.38], [0.99, 7.95, 4.64], [3.21, 4.76, 10.97], [8.81, 0.04, 6.77], [3.48, 1.55, 6.98], [4.05, 1.94, 0.99], [8.16, 4.32, 0.07], [7.55, 2.48, 2.85], [0.16, 0.18, 2.39], [9.39, 5.01, 6.86], [8.58, 10.56, 1.48], [9.48, 6.72, 4.78], [10.79, 4.76, 2.23], [7.11, 1.76, 0.14], [2.96, 10.01, 8.63], [5.74, 2.32, 9.12], [3.66, 6.87, 5.26], [8.78, 2.61, 9.08], [4.69, 1.85, 3.84], [7.74, 0.36, 4.38], [7.37, 9.15, 5.88], [5.61, 4.04, 0.01], [7.05, 8.3, 1.05], [8.57, 4.38, 4.44], [5.79, 10.33, 7.92], [0.7, 9.28, 10.2], [1.83, 6.4, 2.02], [6.37, 6.45, 10.47], [6.46, 7.84, 8.16], [8.21, 6.03, 2.24], [5.67, 4.44, 3.89], [2.42, 1.52, 9.65], [5.09, 6.08, 1.88], [1.25, 4.89, 7.99], [0.15, 3.51, 10.52], [0.15, 0.76, 10.86], [1.18, 10.62, 5.62], [6.62, 5.99, 6.13], [0.19, 4.86, 4.86], [0.23, 2.61, 7.21], [9.75, 2.3, 1.37], [3.87, 4.27, 8.46], [6.97, 4.56, 8.68], [3.48, 8.44, 2.22], [9.23, 8.12, 7.77], [7.97, 10.12, 10.1], [10.04, 1.95, 4.54], [6.0, 10.75, 2.1], [9.75, 9.72, 4.75], [0.86, 7.84, 7.46], [6.35, 2.61, 6.31], [2.87, 10.83, 3.32], [5.85, 7.84, 3.97], [2.48, 10.37, 0.25], [4.1, 9.67, 5.46], [3.87, 7.23, 10.5]], "Si": [[9.74, 5.16, 5.31], [0.0, 2.22, 0.45], [8.35, 10.3, 5.37]], "W": [[7.34, 3.11, 9.99], [6.94, 9.95, 0.54], [4.92, 5.77, 0.17], [1.71, 10.9, 9.54], [4.14, 3.55, 4.19]]}}, "density": {"method": "The volume that VASP's r²SCAN+rVV10 gave after the learned potential's quench.", "known_error": "It was 4% from the measured density (root mean square) in 45 oxide glasses and dense films.", "g_per_cm3": 6.73}, "thermal_conductivity": {"method": "Calculated by the harmonic theory of Allen and Feldman, in r²SCAN+rVV10 without spin, by our plane-wave PAW DFT code. That relaxed the cell's atoms again at its volume, to 0.003 eV/Å, and found its force constants by perturbation theory, at 500 eV and Γ. They were interpolated to 4×4×4 wavevectors, with the long-ranged forces of the Born charges. A mode's diffusivity sums its couplings to the others by the heat flux, and we gave that sum's delta function a Gaussian's standard deviation of 1 meV, which is four spacings of the lower half of the modes. The modes have Bose–Einstein statistics, and the structure is frozen at every temperature. Anharmonicity, the long free paths of sound waves, any electrons' heat and a film's interfaces are left out.", "known_error": "It usually reads low, and it failed its check on films. For about 55 bulk oxide glasses at room temperature, it gave a median 0.8 of the measured value, and 0.65 to 1.1 for eight in ten. About a quarter of those were measured as diffusivities, which we multiplied by our own heat capacities. For 19 oxide and nitride films the median was 0.8 too, but that range was 0.5 to 1.6, and it predicted the changes between one laboratory's films no better than assuming none. In–Zn and In–Ga–Zn oxides read 0.45 to 0.75, and no oxide of Hf or Zr could be checked. Other temperatures are nearly unchecked, and the cold values can be much lower still, as Si₃N₄'s was at 100 K.", "at_300_k_w_per_m_k": 0.7, "along_x_y_and_z_at_300_k_w_per_m_k": [0.702, 0.689, 0.708], "by_temperature_w_per_m_k": {"100 K": 0.408, "150 K": 0.528, "200 K": 0.608, "250 K": 0.662, "300 K": 0.7, "400 K": 0.745, "500 K": 0.77, "600 K": 0.785}}, "dielectric_response": {"method": "Perturbation theory in r²SCAN+rVV10 by our DFT code, on a shifted 2×2×2 mesh, with the ions' part from the harmonic modes at Γ. One soft mode can dominate that part in a cell.", "known_error": "These weren't themselves checked against measurements. In 356 oxide cells both constants were a median 2% above those of a method in VASP, whose static constant erred by about 25% against measured oxides. That one was 1.6 to 1.8 times too high for five of nine films with much La or Zr, and only 0.4 to 0.6 of the four highest measured constants, those of Nb₂O₅, SrTa₂O₆, LaLuO₃ and a bismuth borate.", "electronic_dielectric_constant": 4.26, "static_dielectric_constant": 16.5, "mean_born_charges_e": {"In": 3.38, "O": -2.1, "Si": 3.18, "W": 5.58}}, "run_times": ["r²SCAN+rVV10 relaxation, perturbation theory with a field and Allen–Feldman sums in our DFT code (104 atoms): 648 s on 16 vCPUs (AMD EPYC)."]}